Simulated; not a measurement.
{"formula": "InAlN2", "space_group": "I-42d", "property": "surface energy and band edges", "of": {"face": "(0 0 1)", "terminations": ["InAl, with 2 N at 1.15 Å beneath it as cut", "2 N, with InAl at 1.15 Å beneath it as cut"]}, "method": {"name": "r²SCAN on a slab", "program": "dft"}, "notes": ["The cut breaks 9.0 Al–N (1.90 Å) and 9.0 In–N (2.16 Å) bonds per nm², for the two new faces together.", "The slab's two sides differ, so its energy and stress are their means, and any pair of numbers is in the order of the terminations.", "The slab is bare and stoichiometric. A learned potential (PET-OMat) chose its cut.", "The remaining notes are on the crystal's structure and ground state.", "The gap in r²SCAN is typically 20 to 30% too narrow, by our tests."], "caution": "Some of these results are doubtful; see the notes after them.", "values": {"mean_surface_energy_J_per_m2": null, "ionisation_energy_eV": null, "electron_affinity_eV": null}, "structure": {"cell": {"a": 4.707, "c": 9.184}, "sites": [["In", "4a", 0, 0, 0], ["Al", "4b", 0, 0, 0.5], ["N", "8d", 0.2985, 0.25, 0.125]], "relaxed_in": "r²SCAN", "starting_structure": "a calculated one from the Alexandria database", "slab": {"atoms": 40, "thickness_A": 23.0, "surface_cell": {"a": 4.71, "b": 4.71, "gamma": 90.0}}}, "ground_state": {"method": "r²SCAN", "program": "dft", "energy_above_hull_meV_per_atom": 35, "magnetic_order": "none"}, "notes_on_the_results": {"notes": ["As cut, the slab has an electric field inside, from a polar cut or from charge that passes between its sides, and it wasn't relaxed. Another termination of this face needn't have one. Such a field tilts a slab's levels, and makes its energy depend on its thickness. So its figures are unreliable, and none is given as a value.", "The remaining notes are on the crystal's structure and ground state.", "Another structure of this formula, one from the Materials Project in space group Pna2_1, lies 22 meV per atom below the crystal."], "on_the_method": {"known_error": "None applies, since it gives no value."}}, "run_times": {"this_property": ["The learned potential PET-OMat, first guess at the structure, which DFT may not use (8 atoms): 8 s on 4 vCPUs (AMD EPYC).", "The learned potential PET-OMat, screening and relaxations of candidate slabs, 5 runs (at most 128 atoms): from 60 s (1 face) to 8.3 min (13 faces) on 16 vCPUs, summing to 14 min.", "r²SCAN relaxation in a fixed cell, 4 runs (cell with vacuum): from 20 s (32 atoms, 9 k-points, 5 steps) to 66 s (80 atoms, 15 k-points, 5 steps) on 16 vCPUs (AMD EPYC), summing to 3.0 min.", "r²SCAN single point, 10 runs: from 7 s (8 atoms, 128 k-points) to 2.2 min (8 atoms, 2,250 k-points) on 4 vCPUs (AMD EPYC), summing to 7.0 min.", "r²SCAN single point, 12 runs (cell with vacuum): from 18 s (48 atoms, 8 k-points) to 2.9 min (48 atoms, 90 k-points) on 16 vCPUs (AMD EPYC), summing to 13 min.", "r²SCAN single point with band energies, 2 runs (cell with vacuum): 54 s (48 atoms, 16 k-points, bands at 38 k-points) and 76 s (80 atoms, 18 k-points, bands at 18 k-points) on 16 vCPUs (AMD EPYC).", "r²SCAN single point with band energies, 2 runs (8 atoms, bands at 1 k-point): 5 s (5×5×5 k-mesh) and 5 s (75 k-points) on 4 vCPUs (AMD EPYC).", "HSE06 single point (8 atoms, 5×5×5 k-mesh): 10 s on 16 vCPUs (AMD EPYC).", "HSE06 single point, 2 runs (cell with vacuum): 3.7 min (32 atoms, 9 k-points) and 28 min (48 atoms, 8 k-points) on 16 vCPUs (AMD EPYC).", "Together these used 17 vCPU-hours.", "These runs were for 6 cuts of its faces together."]}}